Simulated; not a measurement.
{"formula": "Sr2TaN3", "space_group": "Cmc2_1", "property": "point defect", "of": {"defect": "interstitial H"}, "method": {"name": "DD-RSH-CAM supercell at one k-point, with the atoms held where r²SCAN left them after a search in PBEsol, and corrected for its size", "program": "VASP 6.6.1, with our DFT code for the band gap and the permittivities, and pydefect 0.10.1 for the correction", "known_error": "Hydrogen's levels were 0.13 eV from measured ones on average in eight semiconductors, though in wide gaps it came out deep where a shallow state is also seen."}, "notes": ["Charges from +1 to −1 were calculated, in a supercell of 72 atoms whose images lie 11.2 Å apart. There, at one mean-value k-point, away from Γ, VASP relaxed twelve defect structures with PBEsol, and then, with r²SCAN, the best at each charge that the defect held. A relaxation stops, often at its first step in the second functional, once it is predicted to gain under 4 meV more in the first or 8 meV in the second, and that gain is counted. One that runs out of steps may have up to 50 meV left. The size correction (after Kumagai and Oba) uses a static permittivity of 9.3 to 12.9 by axis.", "VASP then ran DD-RSH-CAM on four of the defect's structures and on the perfect cell, with the atoms held. Those are the states that were stable in r²SCAN or might become so, and the hybrid hasn't tested any other charge. The valence-band top is the perfect cell's highest level, moved by r²SCAN's step from its k-point to the true top, and the gap of 3.9 eV is DD-RSH-CAM's by our DFT code. These values leave out spin–orbit coupling, which hardly changes the ground state's gap. DD-RSH-CAM's share of exact exchange falls from 100% at short range to 20% at long range, which is the inverse of the crystal's electronic permittivity, and is half way between at 0.4 Å. Where a band edge is made of d levels whose shell isn't full, DD-RSH-CAM's gap can be far too wide: by 1 to 3 eV in the monoxides from MnO to NiO (Liu et al., 2020, J. Phys.: Condens. Matter 32, 015502). In our tests it is 0.7 eV too wide in TiO₂, whose shell is empty, and in LiCoO₂, whose cobalt has no moment, it is 6.5 eV where HSE06 gives 4.2.", "Only its likeliest places were calculated, so a lower one may have been missed. Only the nearest neighbours are listed, so longer bonds may be left out.", "The remaining notes are on the crystal's structure and ground state.", "The gap in r²SCAN is typically 20 to 30% too narrow, by our tests."], "structure": {"cell": {"a": 11.783, "b": 6.869, "c": 5.579}, "sites": [["Sr", "8b", 0.1612, 0.1703, 0], ["Ta", "4a", 0, 0.345, 0.4732], ["N", "4a", 0, 0.3933, 0.1271], ["N", "8b", 0.1366, 0.198, 0.5318]], "relaxed_in": "r²SCAN", "starting_structure": "a guess, made by putting other elements into another crystal's structure, and relaxing or resizing it with learned potentials"}, "values": {"host_band_gap_eV": 3.88, "stable_charges": [1, -1], "transition_levels": [{"charges": "+1/-1", "above_valence_band_eV": 2.71, "below_conduction_band_eV": 1.17}]}, "ground_state": {"method": "r²SCAN", "program": "our DFT code", "energy_above_hull_meV_per_atom": 0, "magnetic_order": "none"}, "notes_on_the_results": {"notes": ["As the Fermi level rises through the gap, the defect's charge goes from +1 to −1. (+1/−1) lies 2.71 eV above the valence-band top and 1.17 eV below the conduction-band bottom. It takes more than one electron at once (negative U), and there the charge 0 lies 0.81 eV higher.", "Counting from the valence-band top, the study from r²SCAN's energies, in HSE06's gap of 3.3 eV, has (+1/−1) at 2.24 eV. That puts (+1/−1) 1.04 eV below HSE06's conduction-band bottom.", "At a charge of +1, it has 1 N at 1.03 Å. At a charge of −1, it has 4 Sr at 2.30 to 2.76 Å, 3 N at 2.70 to 2.81 Å and 1 Ta at 2.79 Å."]}, "run_times": {"this_property": ["Our DFT code, r²SCAN DFPT permittivity and Born charges with their ground state (12 atoms, 72 k-points, further k-points of its own for the field's response): 15 s on 16 vCPUs (AMD EPYC).", "Our DFT code, RPA@r²SCAN dielectric matrix at one q-point with its ground state (12 atoms, 4 k-points, 942 empty bands, 150 eV screening cutoff): 25 s on 16 vCPUs (Intel Xeon).", "Our DFT code, DD-RSH-CAM single point (12 atoms, 48 k-points): 82 s on 16 vCPUs (Intel Xeon).", "Our DFT code, r²SCAN single point (12 atoms, 48 k-points): 14 s on 4 vCPUs (Intel Xeon).", "Our DFT code, HSE06 single point (12 atoms, 48 k-points): 53 s on 16 vCPUs (Intel Xeon).", "Our DFT code, r²SCAN single point with band energies (12 atoms, 90 k-points, bands at 4 k-points): 20 s on 4 vCPUs (Intel Xeon).", "Our DFT code, r²SCAN DFPT Γ-point phonons, permittivity and Born charges with their ground state (12 atoms, 72 k-points, further k-points of its own for the field's response): 28 s on 16 vCPUs (AMD EPYC).", "pydefect, finite-size charge corrections, 22 runs: 2 to 5 s each on 4 vCPUs, summing to 65 s.", "Its runs, timed or not, include those on the perfect crystal, and the semilocal search for the defect's structures."]}}